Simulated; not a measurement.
{"material": "amorphous SiO₂/largely crystalline HfO₂ with an oxide layer of 75% Tl and 25% Al", "family": "dipole layers between amorphous silica and largely crystalline hafnia", "design": {"dopant": "Al", "codopant": "Tl", "share": 75}, "added_cations_1e14_per_cm2": {"Al": 1.81, "Tl": 5.44}, "method": "Learned potentials made this structure. NEP89 quenched the two films, and PET-MAD relaxed them, and then, with every mass set to 25 u, melted the middle of the stack at 5000 K, held it at 3200 K for 4.5 ps, cooled it to 1400 K in 9 ps and then to 100 K, and relaxed it. r²SCAN at 500 eV (PAW, Γ point, dipole correction) then relaxed it for up to 12 steps, towards 0.12 eV/Å. Atoms tagged 0 stayed where the potentials put them, and those tagged 2 moved as one body. The undoped stacks' and crystalline oxides' values were calculated beforehand in the DFT code, with the same PAW files. A threshold shift is the vacuum step of a blank, which is the same stack with a layer of HfO₂, less this stack's.", "check_against_measurements": "This method missed its check: for six elements, differences between mean shifts were 0.32 V off, where 0.25 was allowed and predicting no change gives 0.44. That supports a large change's direction, and not its size. The other quantities are unchecked. Measured with Al alone, in other stacks: +40 mV for each 10¹⁴/cm² (Suarez-Segovia et al., IEEE Electron Device Letters), and +0.12 V for 0.56 nm of its oxide (Zheng et al., IEEE Transactions on Electron Devices, 2022). No measured shift was compared for Tl.", "limits": "There is no silicon channel, gate metal or fixed charge, and the layer was put at the interface by hand. The potentials have no explicit long-range electrostatics. PET-MAD's energies favour large dipoles more than r²SCAN's do, so it probably exaggerates differences between layers. The slab's free faces can set its gap. The melt's height is fixed by an assumed volume for each oxide, which the added thickness mostly repeats.", "note": "This is one small glass. Its step scatters from glass to glass by 0.6 to 1.2 V, depending on the layer, so only the mean of many is a prediction. A state's shares are as the DFT code divides it among the atoms, and another division would give other shares.", "zero_of_the_shifts": "The blank only adds HfO₂ to HfO₂, which should shift nothing, yet its vacuum step lies 0.26 ± 0.05 V from that of the stack with no layer, for an unknown cause. So the zero of these shifts is unsure by about that much, and those from the blank were mostly more negative than the measured ones.", "threshold_shift_of_all_cells_V": {"mean": -1.077, "standard_error": 0.091, "cells": 123, "mean_from_the_stack_with_no_layer": -0.815}, "r2SCAN": {"vacuum_step_hafnia_less_silica_eV": -1.688, "slab_gap_eV": 3.283, "highest_filled_state_shares": {"O": 0.66, "Si": 0.03, "Hf": 0.01, "Tl": 0.3, "Al": 0.0}, "lowest_empty_state_shares": {"O": 0.36, "Si": 0.01, "Hf": 0.21, "Tl": 0.42, "Al": 0.01}, "threshold_shift_V": -0.24, "largest_force_left_eV_per_angstrom": 0.071, "dopants": {"Al": {"effective_coordination_number": 4.15, "oxygen_bond_angstrom": 1.784, "share_of_its_oxygens_on_Si": 0.29, "share_of_its_oxygens_on_Hf": 0.57}, "Tl": {"effective_coordination_number": 4.4, "oxygen_bond_angstrom": 2.756, "share_of_its_oxygens_on_Si": 0.58, "share_of_its_oxygens_on_Hf": 0.46}}, "Si_O_Si_bridges": 46, "oxygens_on_one_Si": 5, "O_O_bonds": 0}, "structure_from_the_learned_potentials": {"cell_angstrom": [10.5, 10.5, 29.0], "elements": "O O O O Si O O Si Si Si O O Si O O O O Si Si O O O O O Si Si O Si O O O O O Si Si Si O Si Si Si Si O O O O O O Si O O O O O O O O O O Si Si Si O O Si O O Si O O O Si O O O O O Hf O O Hf O O O O Hf O O O O O O O Hf O Hf O Hf O O Hf O O Hf Hf Hf Hf O Hf Hf O O Hf O O Hf O O O O O O Hf Hf O Hf O O O O O Hf Hf Hf O O Hf O Hf O O Hf O O O O O Tl Tl Al O Al Tl Tl O Tl Tl O O", "tags": "10110100000110001001000101100101011111111000110110010101111011101001000121111222212212211111221112221112111221121212212121112112121222221221122211111111111111", "positions_angstrom": [[2.353, 6.713, 10.428], [8.428, 9.501, 7.556], [1.179, 2.515, 9.783], [1.811, 5.79, 12.849], [6.46, 1.243, 6.079], [8.57, 8.564, 12.382], [7.334, 5.438, 5.796], [0.918, 10.482, 6.593], [5.293, 10.36, 8.324], [8.407, 6.592, 6.254], [3.147, 2.494, 6.162], [9.765, 5.268, 13.489], [7.266, 8.236, 11.45], [2.041, 4.934, 6.132], [6.105, 4.55, 8.046], [6.341, 0.931, 7.672], [5.166, 0.107, 9.889], [0.314, 2.493, 8.406], [7.405, 8.448, 8.251], [1.726, 9.744, 10.389], [0.814, 1.424, 7.316], [8.409, 8.034, 5.424], [5.873, 8.886, 7.863], [4.914, 5.287, 10.2], [0.693, 5.272, 7.0], [5.097, 10.177, 12.774], [5.551, 1.214, 12.196], [3.574, 0.929, 6.207], [9.287, 2.164, 8.799], [5.217, 2.738, 9.904], [3.861, 0.274, 7.683], [3.533, 10.157, 12.49], [2.281, 0.068, 5.695], [0.512, 9.375, 9.396], [2.67, 6.908, 12.009], [0.425, 5.075, 12.372], [5.734, 4.491, 12.64], [0.877, 6.534, 9.79], [8.982, 1.197, 10.056], [9.633, 9.174, 13.506], [1.921, 9.935, 12.045], [7.872, 6.982, 7.747], [10.147, 10.115, 5.645], [5.003, 0.852, 5.409], [6.013, 9.132, 11.929], [0.002, 7.884, 9.752], [0.218, 3.897, 7.665], [5.826, 1.407, 10.596], [1.805, 1.183, 12.01], [9.927, 5.966, 6.229], [1.153, 6.205, 8.228], [6.792, 6.682, 11.604], [7.592, 0.254, 5.419], [2.119, 8.288, 12.538], [3.555, 4.084, 8.173], [7.423, 1.266, 10.398], [4.245, 6.668, 12.271], [10.101, 7.949, 14.532], [0.792, 2.206, 11.356], [6.264, 4.364, 6.414], [5.459, 5.723, 11.679], [9.728, 10.313, 9.732], [0.075, 5.53, 10.823], [4.898, 4.13, 9.086], [9.712, 1.79, 11.379], [6.743, 2.852, 5.964], [3.355, 4.049, 6.547], [0.833, 3.511, 12.303], [0.94, 9.397, 7.797], [4.732, 4.597, 5.859], [8.635, 9.6, 5.946], [7.529, 8.512, 9.866], [4.554, 9.759, 21.775], [9.234, 9.673, 17.344], [2.047, 10.19, 17.401], [6.064, 3.894, 18.891], [7.646, 2.846, 19.395], [7.323, 1.013, 23.535], [2.025, 9.757, 21.569], [0.783, 2.76, 23.157], [7.323, 8.015, 23.547], [0.398, 9.884, 12.814], [7.323, 4.508, 23.541], [4.88, 4.513, 23.584], [2.887, 1.433, 16.811], [4.88, 8.007, 23.586], [4.558, 2.762, 21.77], [9.47, 6.71, 17.659], [4.232, 1.292, 15.434], [8.884, 4.391, 20.012], [0.735, 5.298, 16.123], [1.755, 2.765, 15.937], [6.028, 2.76, 23.164], [9.802, 9.759, 21.778], [1.983, 4.368, 17.345], [8.781, 7.857, 19.942], [4.406, 2.794, 19.336], [4.881, 1.012, 23.586], [7.274, 6.268, 21.586], [6.027, 9.759, 23.167], [0.735, 8.236, 19.34], [3.681, 4.572, 19.969], [9.261, 9.777, 19.281], [0.778, 6.26, 23.16], [0.203, 2.69, 19.516], [2.018, 9.784, 19.328], [0.488, 0.553, 19.583], [3.44, 8.01, 22.055], [6.022, 6.261, 23.167], [7.768, 6.298, 15.869], [3.989, 3.108, 17.431], [8.687, 8.011, 22.068], [8.593, 1.075, 20.02], [7.273, 9.761, 21.582], [4.3, 6.365, 19.146], [4.557, 6.262, 21.767], [10.135, 4.514, 23.588], [3.535, 0.795, 19.876], [2.076, 8.013, 23.533], [4.772, 10.273, 17.518], [9.803, 6.263, 21.774], [10.243, 6.452, 19.43], [7.596, 7.627, 17.578], [1.921, 2.55, 18.541], [3.443, 4.511, 22.052], [5.994, 1.449, 19.512], [0.8, 4.741, 18.998], [2.03, 2.762, 21.569], [5.98, 6.771, 18.303], [2.076, 4.507, 23.526], [5.416, 10.057, 19.345], [3.445, 1.01, 22.052], [8.691, 4.512, 22.067], [10.136, 1.011, 23.587], [9.806, 2.764, 21.774], [0.782, 9.757, 23.159], [7.15, 9.347, 18.843], [8.693, 1.011, 22.064], [2.076, 1.008, 23.523], [3.753, 8.278, 19.767], [9.657, 6.203, 15.315], [2.027, 6.266, 21.573], [10.134, 8.008, 23.591], [7.278, 2.766, 21.58], [6.944, 8.87, 16.174], [8.931, 10.267, 14.469], [7.648, 3.178, 13.032], [2.184, 8.153, 15.601], [8.152, 10.182, 16.017], [5.453, 9.85, 14.298], [5.536, 0.132, 15.892], [6.106, 3.523, 16.1], [3.534, 2.946, 13.441], [7.04, 1.034, 16.185], [9.878, 2.428, 15.456], [5.607, 7.122, 14.808], [9.308, 2.659, 18.143], [3.182, 5.984, 17.614]]}, "structure_after_r2SCAN": {"cell_angstrom": [10.5, 10.5, 29.0], "elements": "O O O O Si O O Si Si Si O O Si O O O O Si Si O O O O O Si Si O Si O O O O O Si Si Si O Si Si Si Si O O O O O O Si O O O O O O O O O O Si Si Si O O Si O O Si O O O Si O O O O O Hf O O Hf O O O O Hf O O O O O O O Hf O Hf O Hf O O Hf O O Hf Hf Hf Hf O Hf Hf O O Hf O O Hf O O O O O O Hf Hf O Hf O O O O O Hf Hf Hf O O Hf O Hf O O Hf O O O O O Tl Tl Al O Al Tl Tl O Tl Tl O O", "tags": "10110100000110001001000101100101011111111000110110010101111011101001000121111222212212211111221112221112111221121212212121112112121222221221122211111111111111", "positions_angstrom": [[2.415, 6.742, 10.379], [8.428, 9.501, 7.556], [1.178, 2.581, 9.778], [1.889, 5.824, 12.791], [6.46, 1.243, 6.079], [8.613, 8.62, 12.291], [7.334, 5.438, 5.796], [0.918, 10.482, 6.593], [5.293, 10.36, 8.324], [8.407, 6.592, 6.254], [3.147, 2.494, 6.162], [9.835, 5.444, 13.491], [7.279, 8.285, 11.425], [2.041, 4.934, 6.132], [6.105, 4.55, 8.046], [6.341, 0.931, 7.672], [5.18, 0.106, 9.891], [0.314, 2.493, 8.406], [7.405, 8.448, 8.251], [1.818, 9.812, 10.28], [0.814, 1.424, 7.316], [8.409, 8.034, 5.424], [5.873, 8.886, 7.863], [4.928, 5.274, 10.219], [0.693, 5.272, 7.0], [5.12, 10.263, 12.752], [5.604, 1.266, 12.17], [3.574, 0.929, 6.207], [9.287, 2.164, 8.799], [5.232, 2.737, 9.884], [3.861, 0.274, 7.683], [3.575, 10.209, 12.404], [2.281, 0.068, 5.695], [0.547, 9.395, 9.384], [2.731, 6.956, 11.956], [0.47, 5.151, 12.369], [5.826, 4.571, 12.656], [0.922, 6.56, 9.78], [9.006, 1.189, 10.045], [9.656, 9.366, 13.32], [1.988, 10.009, 11.923], [7.872, 6.982, 7.747], [10.147, 10.115, 5.645], [5.003, 0.852, 5.409], [6.061, 9.175, 11.996], [0.056, 7.914, 9.783], [0.218, 3.897, 7.665], [5.855, 1.412, 10.567], [1.86, 1.256, 11.948], [9.927, 5.966, 6.229], [1.153, 6.205, 8.228], [6.828, 6.731, 11.552], [7.592, 0.254, 5.419], [2.17, 8.348, 12.451], [3.555, 4.084, 8.173], [7.447, 1.245, 10.377], [4.301, 6.727, 12.249], [10.14, 8.253, 14.438], [0.801, 2.264, 11.345], [6.264, 4.364, 6.414], [5.507, 5.77, 11.669], [9.758, 10.314, 9.729], [0.125, 5.564, 10.816], [4.898, 4.13, 9.086], [9.738, 1.799, 11.359], [6.743, 2.852, 5.964], [3.355, 4.049, 6.547], [0.773, 3.556, 12.325], [0.94, 9.397, 7.797], [4.732, 4.597, 5.859], [8.635, 9.6, 5.946], [7.524, 8.574, 9.853], [4.746, 10.408, 21.448], [9.532, 10.256, 17.027], [2.263, 10.813, 17.064], [6.288, 4.574, 18.663], [7.886, 3.508, 19.035], [7.515, 1.662, 23.208], [2.217, 10.406, 21.242], [0.975, 3.408, 22.83], [7.515, 8.664, 23.219], [0.449, 9.949, 12.596], [7.515, 5.157, 23.214], [5.072, 5.162, 23.256], [3.164, 2.027, 16.507], [5.072, 8.656, 23.259], [4.751, 3.41, 21.443], [9.732, 7.241, 17.407], [4.593, 1.811, 15.219], [9.103, 5.038, 19.695], [0.946, 5.806, 15.926], [2.108, 3.369, 15.568], [6.22, 3.409, 22.837], [9.994, 10.408, 21.451], [2.256, 4.955, 17.081], [9.005, 8.471, 19.593], [4.694, 3.426, 19.07], [5.073, 1.661, 23.259], [7.466, 6.917, 21.259], [6.219, 10.408, 22.84], [0.956, 8.893, 19.033], [3.853, 5.178, 19.658], [9.559, 10.414, 18.953], [0.97, 6.909, 22.833], [0.406, 3.288, 19.191], [2.298, 10.407, 18.975], [0.756, 1.172, 19.257], [3.632, 8.659, 21.728], [6.215, 6.91, 22.84], [7.86, 6.758, 15.845], [4.243, 3.678, 17.182], [8.879, 8.66, 21.741], [8.902, 1.766, 19.687], [7.465, 10.41, 21.255], [4.488, 6.988, 18.912], [4.749, 6.911, 21.44], [10.327, 5.162, 23.261], [3.773, 1.449, 19.57], [2.268, 8.662, 23.206], [4.984, 10.764, 17.359], [9.995, 6.912, 21.447], [10.53, 7.065, 19.168], [7.842, 8.186, 17.449], [2.07, 3.136, 18.156], [3.635, 5.16, 21.725], [6.274, 2.074, 19.201], [1.061, 5.356, 18.75], [2.222, 3.411, 21.242], [6.194, 7.485, 18.226], [2.268, 5.156, 23.199], [5.722, 10.672, 19.146], [3.637, 1.659, 21.725], [8.883, 5.161, 21.74], [10.328, 1.66, 23.259], [9.998, 3.412, 21.447], [0.974, 10.406, 22.832], [7.459, 10.058, 18.572], [8.885, 1.66, 21.737], [2.268, 1.657, 23.196], [3.909, 8.886, 19.513], [9.735, 6.544, 15.251], [2.219, 6.915, 21.246], [10.326, 8.657, 23.263], [7.47, 3.415, 21.253], [7.146, 9.378, 16.028], [8.968, 10.573, 14.126], [7.827, 3.249, 12.859], [2.25, 8.645, 15.273], [8.367, 10.647, 15.744], [5.346, 10.026, 14.313], [5.756, 0.49, 15.74], [6.33, 3.84, 15.688], [3.634, 3.167, 13.114], [7.242, 1.473, 15.87], [10.263, 2.812, 15.194], [5.65, 7.407, 14.863], [9.536, 3.34, 17.779], [3.447, 6.598, 17.33]]}, "run_times": ["melt and quench of 2 cells with the learned potential PET-MAD, 64 runs (158 atoms): 2,006 to 5,754 s each on 4 vCPUs (AMD EPYC, Intel Xeon).", "r²SCAN relaxation, 123 runs (158 atoms): 98 to 1,261 s each on 16 vCPUs (AMD EPYC, Intel Xeon).", "HSE06 single point, 4 runs (158 atoms): 378 to 661 s each on 16 vCPUs (AMD EPYC, Intel Xeon)."]}